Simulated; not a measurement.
{"formula": "Y4RhAl", "space_group": "F-43m", "property": "surface energy and work function", "of": {"face": "(1 1 1)", "terminations": ["3 Y, with Al at 0.65 Å beneath it as cut", "3 Y, with RhAl3 at 0.11 Å beneath it as cut"]}, "method": {"name": "r²SCAN on a slab", "program": "dft", "known_error": "In our r²SCAN tests, work functions were 0.2 eV too low on average and up to 0.7 (37 faces of 16 crystals), and five elements' mean surface energies within 21% of measurement; compounds' are untested."}, "notes": ["The surface stress is rough: in our test on one face of a metal, it went from 0.8 to 1.9 N/m with the mesh and the thickness.", "The cut breaks 19.0 Y–Y (3.45 to 3.57 Å), 11.4 Y–Al (3.34 to 3.44 Å), 7.6 Y–Rh (2.83 to 3.45 Å) and 3.8 Al–Al (2.96 Å) bonds per nm², for the two new faces together.", "The slab's two sides differ, so its energy and stress are their means, and any pair of numbers is in the order of the terminations.", "The slab is bare and stoichiometric. A learned potential (PET-OMat) chose its cut and starting positions, from which r²SCAN relaxed it, with its middle held. A reconstruction may have been missed, and no other thickness was tried."], "structure": {"cell": {"a": 13.52}, "sites": [["Y", "16e", 0.1015, 0.1015, 0.1015], ["Y", "24f", 0.3126, 0, 0], ["Y", "24g", 0.5574, 0.25, 0.25], ["Rh", "16e", 0.8921, 0.8921, 0.8921], ["Al", "16e", 0.3275, 0.3275, 0.3275]], "relaxed_in": "r²SCAN", "starting_structure": "a calculated one from the Materials Cloud three-dimensional crystals database, as copied in the data set Massive Atomic Diversity", "slab": {"atoms": 48, "thickness_A": 15.6, "surface_cell": {"a": 9.56, "b": 9.56, "gamma": 120.0}}}, "values": {"mean_surface_energy_J_per_m2": 1.18, "work_function_eV": [2.9, 3.33], "mean_tensile_surface_stress_averaged_over_directions_N_per_m": 1.3, "outer_atoms_move_out_from_slab_middle_A": [{"Y": -0.03}, {"Y": 0.12}]}, "ground_state": {"method": "r²SCAN", "program": "dft", "energy_above_hull_meV_per_atom": 0, "magnetic_order": "none"}, "notes_on_the_results": {"notes": ["Another cut of this face gives 1.3 J/m², as the mean of its two sides."]}, "run_times": {"this_property": ["The learned potential PET-OMat, first guess at the structure, which DFT may not use (24 atoms): 11 s on 4 vCPUs (Intel Xeon).", "The learned potential PET-OMat, screening and relaxations of candidate slabs, 4 runs: from 70 s (at most 112 atoms, 1 face) to 3.5 min (at most 112 atoms, 8 faces) on 16 vCPUs (AMD EPYC), summing to 8.1 min.", "r²SCAN relaxation in a fixed cell, 6 runs (cell with vacuum): from 37 s (48 atoms, 16 k-points, 5 steps) to 3.6 min (72 atoms, 12 k-points, 7 steps) on 16 vCPUs (AMD EPYC), summing to 11 min.", "r²SCAN single point, 9 runs: from 48 s (48 atoms, 36 k-points, cell with vacuum) to 3.4 min (72 atoms, 24 k-points, cell with vacuum) on 16 vCPUs (AMD EPYC), summing to 14 min.", "Together these used 9.0 vCPU-hours.", "These runs were for 6 cuts of its faces together."]}}